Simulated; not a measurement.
{"formula": "CaCu3Ga2Ta2O12", "space_group": "Pn-3", "property": "band gap and magnetic moments under pressure", "method": {"name": "r²SCAN, from cells of slightly less and more volume with the shape and atoms relaxed, at 0 K", "program": "dft", "known_error": "In our tests of r²SCAN on nine mostly stiff crystals without moments, the gap's dE/d ln V was on average 1.0 eV from the measured one and its dE/dP 7 meV per GPa, though a soft crystal's error per GPa can be many times that, and those tests say nothing of a magnet's slopes."}, "notes": ["The slopes leave out spin–orbit coupling, which can change them.", "The remaining notes are on the crystal's structure and ground state.", "r²SCAN can choose the wrong magnetic order, or give one to a crystal that really has none."], "caution": "Some of these results are doubtful; see the notes after them.", "structure": {"origin_choice": 2, "cell": {"a": 7.458}, "sites": [["Ca", "2a", 0.25, 0.25, 0.25], ["Cu", "6d", 0.25, 0.75, 0.75], ["Ga", "4b", 0, 0, 0], ["Ta", "4c", 0.5, 0.5, 0.5], ["O", "24h", 0.0539, 0.5731, 0.7496]], "relaxed_in": "r²SCAN", "starting_structure": "a calculated one from the Open Quantum Materials Database"}, "values": {"gap_slope_with_pressure_meV_per_GPa": 2.9, "gap_slope_with_log_volume_eV": -0.64, "least_direct_gap_slope_with_log_volume_eV": -0.64, "log_moment_slope_with_log_volume": 0.11, "hydrostatic_bulk_modulus_GPa": 221}, "ground_state": {"method": "r²SCAN", "program": "dft", "energy_above_hull_meV_per_atom": 47, "band_gap_eV": 1.64, "band_gap_with_spin_orbit_eV": 1.63, "magnetic_order": "antiferromagnetic"}, "notes_on_the_results": {"notes": ["With 2% less and more volume (steps of 0.02 in ln V), and the shape and atoms relaxed, in the same magnetic order, the pressure changes by +4.62 and −4.22 GPa, which is a bulk modulus of 221 GPa.", "The r²SCAN gap changes by +12 meV when squeezed and by −14 meV when stretched, so dE/d ln V is −0.64 eV and dE/dP is 2.9 meV per GPa.", "The gap stays direct, so the least direct gap has nearly the same slope.", "The integral of the spin density's size, which is 0.16 μB per atom, changes by −0.23% when squeezed and by +0.22% when stretched, so d ln m/d ln V is 0.11.", "A slope of under 1 eV in the volume is within the method's error, so even its sign is unsure.", "The remaining notes are on the crystal's structure and ground state.", "Without a U, the gap in r²SCAN of a compound with moments on an open d shell can be several times too narrow."]}, "run_times": {"this_property": ["r²SCAN relaxation in a fixed cell, 3 runs (40 atoms, 5×5×5 k-mesh, spin-polarised): from 38 s (2 steps) to 61 s (3 steps) on 16 vCPUs (AMD EPYC), summing to 2.6 min.", "r²SCAN single point with band energies, 3 runs (40 atoms, 5×5×5 k-mesh, bands at 19 k-points, spin-polarised): 36 to 44 s each on 16 vCPUs (AMD EPYC), summing to 2.0 min.", "Together these used 74 vCPU-minutes."]}}